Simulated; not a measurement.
{"formula": "BaTeO3", "space_group": "P2_1/m", "property": "point defect", "of": {"defect": "interstitial O"}, "method": {"name": "r²SCAN supercell at one k-point, searched from several starting structures in PBEsol, corrected for its size, and set against HSE06's band edges", "program": "VASP 6.6.1, with our DFT code for the band edges and the permittivity, and pydefect 0.10.1 for the correction", "known_error": "This sort of defect wasn't checked systematically, but donors' levels deeper than 0.1 eV were 0.4 eV from measured ones on average, and anion vacancies' 0.6 eV, and localised holes were up to 0.8 eV too deep; formation energies were 0.5 eV off for Schottky and Frenkel pairs, nearly all in halides, and a like calculation of neutral oxygen vacancies was 0.8 eV off."}, "notes": ["Charges from +2 to −2 were calculated, in a supercell of 60 atoms whose images lie 11.2 Å apart. There, at one mean-value k-point, away from Γ, VASP relaxed 17 defect structures with PBEsol, and then, with r²SCAN, the best at each charge that the defect held. A relaxation stops, often at its first step in the second functional, once it is predicted to gain under 4 meV more in the first or 8 meV in the second, and that gain is counted. One that runs out of steps may have up to 50 meV left. The size correction (after Kumagai and Oba) uses a static permittivity of 8.9 to 19.6 by axis.", "Only its likeliest places were calculated, so a lower one may have been missed. Only the nearest neighbours are listed, so longer bonds may be left out. HSE06 often makes so wide a gap too narrow, by a few tenths of an eV or, in the widest, by over 2 eV, so levels may lie further from one edge or both than is given, and one just inside the true gap may be missed. The edges' error also passes into the formation energies of charged states, and of those with a shallow or localised carrier.", "The remaining notes are on the crystal's structure and ground state.", "The gap in r²SCAN is typically 20 to 30% too narrow, by our tests."], "caution": "Some of these results are doubtful; see the notes after them.", "structure": {"cell": {"a": 4.638, "b": 5.937, "c": 7.102, "beta": 106.33}, "sites": [["Ba", "2e", 0.1608, 0.25, 0.3107], ["Te", "2e", 0.4292, 0.25, 0.8505], ["O", "2e", 0.8453, 0.25, 0.8872], ["O", "4f", 0.3223, 0.0123, 0.672]], "relaxed_in": "r²SCAN", "starting_structure": "a measured one from the Crystallography Open Database"}, "values": {"host_band_gap_eV": 3.9, "stable_charges": [0, -1, -2], "further_charges_may_be_stable": true, "transition_levels": [{"charges": "0/-1", "above_valence_band_eV": null, "below_conduction_band_eV": null}, {"charges": "-1/-2", "above_valence_band_eV": 2.5, "below_conduction_band_eV": 1.4, "kind": "hole localised at the defect"}], "formation_energy_with_fermi_level_at_valence_band_top_eV": {"0": 2.22, "-1": 3.58, "-2": 6.08}, "formation_energy_with_fermi_level_in_mid_gap_eV": 1.63, "growth_for_these_energies": {"favours_the_defect": "most", "chemical_potentials_from_elements_at_0_K_eV": {"O": -1.21}, "in_equilibrium_with": ["solid BaTeO₄ from the Materials Project"]}, "opposite_growth": {"chemical_potentials_from_elements_at_0_K_eV": {"O": -2.08}, "in_equilibrium_with": ["solid BaTe from the Materials Project"], "adds_to_formation_energy_eV": 0.88}, "unpaired_electrons": {"0": 0, "-1": 1, "-2": 0}}, "ground_state": {"method": "r²SCAN", "program": "our DFT code", "energy_above_hull_meV_per_atom": 0, "magnetic_order": "none"}, "repeats": [{"of": "the study of a defect", "report": ["Where the record gives no value, any figure that this repeat has for it isn't a value either.", "With r²SCAN, our DFT code recomputed the charge states that are stable or nearly so, on VASP's structures, with its own PAW files and elemental energies. The conditions of growth, the permittivity and HSE06's shift of the band edges weren't recomputed. Our DFT code's orbitals weren't examined, so VASP's runs decide which states count, and which of them move with a band edge. VASP's values are in brackets. Counting from the valence-band top, it has (+2/+1) at 0.94 eV; (+1/0) at 0.97 eV; (0/−1) unsettled at 1.42 eV; (−1/−2) at 2.46 eV, where VASP has (+2/0) at 0.93 eV; (0/−1) unsettled at 1.35 eV; (−1/−2) at 2.50 eV. The defect's formation energy in mid-gap is 1.64 eV (1.63 eV), and its cost there from its element is 0.44 eV (0.42 eV), and its emission peaks at 0.42 eV (0.41 eV). The band is 0.63 eV wide (0.63 eV) at 300 K, but that keeps the phonons' energy from VASP's forces. The light is that of the transition that was picked from VASP's levels, and its relaxation is 1.01 eV (0.99 eV).", "The light's figures are only for information in both codes.", "The repeat doesn't remove any doubt that the notes give."], "run_times": {"this_calculation": ["Our DFT code, r²SCAN single point, 7 runs (1 k-point): from 16 s (60 atoms) to 46 s (61 atoms, spin-polarised, charged cell) on 4 vCPUs (AMD EPYC), summing to 3.2 min.", "pydefect, finite-size charge corrections, 5 runs: 2 to 3 s each on 4 vCPUs (AMD EPYC), summing to 12 s.", "Our DFT code, r²SCAN single point with band energies, 2 runs (10 atoms, 108 k-points): 10 s (bands at 16 k-points) and 16 s (bands at 26 k-points) on 4 vCPUs (AMD EPYC).", "Together these used 16 vCPU-minutes."]}}], "notes_on_the_results": {"notes": ["Aligned by the mean electrostatic potential, HSE06's valence-band top lies 0.53 eV below r²SCAN's, and its conduction-band bottom 0.23 eV above r²SCAN's, whose gap is 3.13 eV with the supercell's settings. These values leave out spin–orbit coupling, which hardly changes the ground state's gap. Unless it is said below, a deep level stays put while those edges move, so its depth changes by that edge's shift.", "The level (0/−1) isn't settled, since if the localised hole comes out too deep, it comes out too near the valence band. The crossing (0/−2) doesn't depend on that, and lies 1.93 eV above the valence-band top. At the level (−1/−2) the hole is localised on and around one O (one with 3 Ba and 1 Te neighbours). Its energy is taken from the orbital that it empties, in the distorted cell with that orbital filled, since r²SCAN would spread it out, and moves with the valence-band top from r²SCAN to HSE06. In our tests holes that spread this far over their neighbours came out 0.2 to 0.3 eV too deep in a cell of the usual size.", "At a charge of −2, it has 2 Te at 2.07 Å and 2 Ba at 2.86 Å. At a charge of 0, it has 1 O at 1.52 Å. At a charge of +2, it has 1 O at 1.50 Å, and one O atom has moved 2.0 Å towards it. At a charge of −1 the defect has the localised hole. 27% of its orbital is on one O, with 23% on one Te and 26% in all on two more O nearby. The first O's bond to Te, of 1.98 Å, shortens by 0.03 Å, and its 3 bonds to Ba, of 2.70 Å, lengthen by between 0.03 and 0.08 Å. Another bond of 2.08 Å, between one O and one Te, shortens by 0.15 Å.", "From its element at 0 K, whatever else that would form, it costs 1.20 eV less.", "The following capture's numbers are only for information, and aren't settled, since the carrier is loosely trapped, and in GaN such a one's emission came out 0.8 eV too low. At a charge of −1 the defect can capture an electron from the conduction-band bottom, which frees 1.40 eV. The atoms then move, by 3.7 amu^½ Å in mass-weighted distance, and give 0.99 eV to phonons, so the emission peaks at 0.41 eV. Of that relaxation, 0.37 eV is the correction for the cell's size, mostly for the ions' polarisation beyond it. The motion and its forces are only those within the cell. By the forces that set off that motion, the phonons' mean energy is 58 meV, and so the Huang–Rhys factor is 17. That makes the band 0.56 eV wide at half its height in the cold, and 0.63 eV at 300 K. The two states' parabolas cross 0.04 eV up, which is the classical barrier to capture without light. Any error in HSE06's gap passes into these energies.", "At a charge of +2, but for the move of the valence-band top to HSE06's, holes are bound hardly more deeply than in the perfect crystal, if at all, and may lie on the host. So that charge isn't counted. By this method a hole also traps itself in the perfect crystal, by 0.49 eV, so no more than the rest of its depth binds it to the defect. Whether a charge more positive than 0 is stable isn't known, since that turns on an energy that this method can't give.", "These numbers aren't settled, and are only for information. With the Fermi level at the valence-band top, the formation energy came out at 0.37 eV at a charge of +2 and 1.32 eV at +1. Counted from the valence-band top, the runs put the level (+2/0) at 0.93 eV and the level (0/−1) at 1.35 eV.", "O₂ is taken as no richer than at 1000 K and 1 bar, and all else is at 0 K. With the Fermi level less than 0.86 eV below the conduction-band bottom its energy is below zero, so it would form until it had pushed the Fermi level back."]}, "run_times": {"this_property": ["Our DFT code, r²SCAN single point (10 atoms, 48 k-points): 10 s on 4 vCPUs (Intel Xeon 6975P-C).", "Our DFT code, HSE06 single point with band energies (10 atoms, 36 k-points, bands at 4 k-points): 57 s on 16 vCPUs (AMD EPYC).", "Our DFT code, r²SCAN single point with band energies (10 atoms, 108 k-points, bands at 4 k-points): 12 s on 4 vCPUs (AMD EPYC).", "Our DFT code, r²SCAN DFPT Γ-point phonons, permittivity and Born charges with their ground state (10 atoms, 48 k-points, further k-points of its own for the field's response): 4.5 min on 4 vCPUs (AMD EPYC 7R43).", "Our DFT code, r²SCAN DFPT Γ-point phonons with their ground state (10 atoms, 200 k-points): 18 s on 16 vCPUs (AMD EPYC 9R45).", "pydefect, finite-size charge corrections, 21 runs: 2 to 5 s each on 4 vCPUs, summing to 59 s.", "Its runs, timed or not, include those on the perfect crystal, and any on an element, but not those behind its hull of competing phases."]}}